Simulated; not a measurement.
{"formula": "ScCo4Ru", "space_group": "F-43m", "property": "Bader charges", "method": {"name": "r²SCAN, with Bader's analysis of the density", "program": "our DFT code", "known_error": "In our tests on over 100 crystals, our DFT code's and VASP's mean charges of an element differed by 0.01 e in the median, and by about 0.3 e at most, in perchlorates, where our DFT code's match a calculation with all the electrons."}, "notes": ["A Bader charge is not an oxidation state: in a salt it's usually smaller, and in an alloy it also counts how the atoms share the space.", "Our own script averages the atoms' charges, and gives any maximum of the density on a bond between two like atoms of a non-metal or metalloid to those atoms.", "Electrons between the atoms, as in an electride, count as an atom's unless the density has a maximum there.", "The remaining notes are on the crystal's structure and ground state.", "r²SCAN puts the magnetic metals Cr, Fe and Co too low in energy beside many of their compounds, so one that has been made can seem unstable, most of all where that element is among its competing phases.", "r²SCAN can give a metal moments that are too large, or that the real one lacks, and can choose the wrong order."], "caution": "The crystal's structure or ground state is in some doubt; see the notes after the results.", "structure": {"cell": {"a": 6.745}, "sites": [["Sc", "4a", 0, 0, 0], ["Co", "16e", 0.6255, 0.6255, 0.6255], ["Ru", "4c", 0.25, 0.25, 0.25]], "relaxed_in": "r²SCAN", "starting_structure": "a calculated one from the Alexandria database"}, "values": {"mean_charges_e": {"Sc": 1.57, "Co": -0.25, "Ru": -0.56}, "mean_basin_volumes_Å3": {"Sc": 9.7, "Co": 12.2, "Ru": 18.1}}, "ground_state": {"method": "r²SCAN", "program": "our DFT code", "energy_above_hull_meV_per_atom": 42, "magnetic_order": "ferromagnetic"}, "notes_on_the_results": {"notes": ["The remaining notes are on the crystal's structure and ground state.", "The ground state leaves out spin–orbit coupling, which is strong on Ru, and can change or remove the moments, and with them the order and any gap."]}, "run_times": {"this_property": ["Our DFT code, r²SCAN single point with Bader charges (6 atoms, 11×11×11 k-mesh, spin-polarised): 39 s on 4 vCPUs (AMD EPYC)."]}}